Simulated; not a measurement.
{"formula": "AgGaS2", "space_group": "I-42d", "property": "point defect", "of": {"defect": "interstitial S"}, "method": {"name": "HSE06 supercell at one k-point, with the atoms held where r²SCAN left them after a search in PBEsol, and corrected for its size", "program": "VASP 6.6.1, with our DFT code for the band gap and the permittivities, and pydefect 0.10.1 for the correction", "known_error": "This sort of defect wasn't checked systematically, but donors' levels deeper than 0.1 eV were 0.3 eV from measured ones on average, and anion vacancies' 0.5 eV."}, "notes": ["Charges from +2 to −2 were calculated, in a supercell of 48 atoms whose images lie 10.5 Å apart. There, at one mean-value k-point, away from Γ, VASP relaxed 16 defect structures with PBEsol, and then, with r²SCAN, the best at each charge that the defect held. A relaxation stops, often at its first step in the second functional, once it is predicted to gain under 4 meV more in the first or 8 meV in the second, and that gain is counted. One that runs out of steps may have up to 50 meV left. The size correction (after Kumagai and Oba) uses a static permittivity of 9.0 to 9.1 by axis.", "VASP then ran HSE06 on six of the defect's structures and on the perfect cell, with the atoms held. Those are the states that were stable in r²SCAN or might become so, and the hybrid hasn't tested any other charge. The valence-band top is the perfect cell's highest level, moved by r²SCAN's step from its k-point to the true top, and the gap of 2.2 eV is HSE06's by our DFT code.", "Each charge's spin was chosen in PBEsol, at a k-point that splits degenerate levels, so a higher one may be the true one. Only its likeliest places were calculated, so a lower one may have been missed. Only the nearest neighbours are listed, so longer bonds may be left out.", "The remaining notes are on the crystal's structure and ground state.", "r²SCAN puts Cu's and Ag's filled d levels too high, so such a compound's gap is typically 0.6 to 1.1 eV too narrow, and can close."], "structure": {"cell": {"a": 5.756, "c": 10.391}, "sites": [["Ag", "4a", 0, 0, 0], ["Ga", "4b", 0, 0, 0.5], ["S", "8d", 0.2893, 0.25, 0.125]], "relaxed_in": "r²SCAN", "starting_structure": "a measured one from the Crystallography Open Database"}, "values": {"host_band_gap_eV": 2.25, "stable_charges": [1, 0], "transition_levels": [{"charges": "+1/0", "above_valence_band_eV": 0.42, "below_conduction_band_eV": 1.83}]}, "ground_state": {"method": "r²SCAN", "program": "our DFT code", "energy_above_hull_meV_per_atom": 0, "magnetic_order": "none"}, "notes_on_the_results": {"notes": ["As the Fermi level rises through the gap, the defect's charge goes from +1 to 0. (+1/0) lies 0.42 eV above the valence-band top and 1.83 eV below the conduction-band bottom. No negative state was found to be stable in the gap (though the crossing (0/−2) lies only 0.21 eV inside the conduction band).", "Counting from the valence-band top, the study from r²SCAN's energies, in the same gap, has (+1/0) at 0.59 eV.", "At a charge of 0, it has 1 S at 2.05 Å and 1 Ga at 2.22 Å, and one S atom has moved 0.9 Å away from it. At a charge of +1, with one unpaired electron and 52% of the atoms' spin on two S, it has 1 S at 2.02 Å and 1 Ga at 2.32 Å, and one S atom has moved 1.1 Å away from it."]}, "run_times": {"this_property": ["Our DFT code, r²SCAN single point (8 atoms, 75 k-points): 6 s on 4 vCPUs (AMD EPYC).", "Our DFT code, HSE06 single point with band energies (8 atoms, 75 k-points, bands at 1 k-point): 32 s on 16 vCPUs (AMD EPYC).", "Our DFT code, r²SCAN single point with band energies (8 atoms, 5×5×5 k-mesh, bands at 4 k-points): 8 s on 4 vCPUs (AMD EPYC).", "Our DFT code, r²SCAN DFPT Γ-point phonons, permittivity and Born charges with their ground state (8 atoms, 5×5×5 k-mesh, further k-points of its own for the field's response): 34 s on 16 vCPUs (AMD EPYC).", "pydefect, finite-size charge corrections, 26 runs: 2 to 4 s each on 4 vCPUs, summing to 59 s.", "Its runs, timed or not, include those on the perfect crystal, and the semilocal search for the defect's structures."]}}